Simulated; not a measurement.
{"formula": "TiTe2", "space_group": "P-3m1", "property": "relaxed structure and ground state", "method": {"name": "B3LYP", "program": "dft", "in_general": "The crystal is relaxed with density functional theory in a plane-wave PAW code, using B3LYP, a hybrid functional that was fitted to molecules, with a fifth of exact exchange, with spin. DFT starts from a learned potential's guess (PET-MAD or PET-OMat) where that lies near the starting structure, and from the starting structure too where the guess goes far. A few collinear magnetic orders are tried wherever a moment survives, and the relaxation keeps the starting symmetry unless such an order lowers it. All this is at 0 K, for perfectly ordered crystals, without zero-point energy, spin–orbit coupling, a Hubbard U or long-range dispersion forces. Here r²SCAN relaxes each crystal first and searches its magnetic orders. B3LYP then relaxes it again on a coarser k-mesh, and its energy is corrected to the usual mesh by the change that r²SCAN shows between the two. In HSE06, where we tested it, that leaves an error of about 2 meV per atom in an insulator, and up to 20 in a metal. Where both functionals give a crystal no moments and a gap of over 0.15 eV, and r²SCAN shows that the coarser mesh displaces its structure, that is corrected in the same way."}, "notes": ["B3LYP began from r²SCAN's result, and ran on a coarser k-mesh. Its energy is corrected to the usual mesh by the change that r²SCAN shows between the two, which in a metal leaves it uncertain by 5 to 20 meV per atom."], "caution": "Some of these results are doubtful; see the notes after them.", "structure": {"cell": {"a": 3.888, "c": 9.775}, "sites": [["Ti", "1a", 0, 0, 0], ["Te", "2d", "1/3", "2/3", 0.1714]], "relaxed_in": "B3LYP", "starting_structure": "a measured one from the Crystallography Open Database", "before_relaxation": {"space_group": "P-3m1", "cell": {"a": 3.777, "c": 6.498}, "sites": [["Ti", "1a", 0, 0, 0], ["Te", "2d", "1/3", "2/3", 0.2628]]}}, "values": {"volume_Å3_per_atom": 42.65, "density_g_per_cm3": 3.93, "band_gap_eV": 0.0, "magnetic_order": "none"}, "measured": ["The calculation began from the structure of COD 1008063 (Arnaud and Chevreton, Journal of Solid State Chemistry, 1981, doi:10.1016/0022-4596(81)90336-4)."], "notes_on_the_results": {"notes": ["Relaxed TiTe₂: space group P-3m1, 3 atoms in the primitive cell, 42.65 Å³ per atom, 3.93 g/cm³", "Neighbours: Ti has 6 Te at 2.80 Å [TiTe₆ octahedron]. Te has 3 Ti at 2.80 Å. The shortest Ti–Ti distance is 3.89 Å.", "The strongest bonds, judged by their lengths, form layers, and the shortest contact between those is Te–Te at 6.81 Å.", "Formation energy: −0.824 eV per atom, from hcp Ti (space group P6_3/mmc) and trigonal Te (space group P3_121).", "Magnetism: no moments. No lower state with moments came from a search in r²SCAN, or from a start with high spins in B3LYP.", "r²SCAN had relaxed the crystal to 28.83 Å³ per atom.", "Band gap (B3LYP): none, so it is a metal."], "on_the_method": {"caveats": ["Its layers, chains or molecules are all but unbound in this functional, so its volume probably depends on where the relaxation stopped."]}}, "run_times": {"this_calculation": ["r²SCAN single point, 6 runs (3 atoms): from 3 s (405 k-points, light settings) to 10 s (2,023 k-points) on 4 vCPUs (AMD EPYC), summing to 31 s.", "r²SCAN relaxation, 2 runs (3 atoms, 576 k-points, spin-polarised): 15 s (7 steps) and 19 s (9 steps) on 4 vCPUs (AMD EPYC).", "r²SCAN relaxation (3 atoms, 3,000 k-points, 4 steps): 10 s on 16 vCPUs (AMD EPYC).", "B3LYP single point, 4 runs (3 atoms, 320 k-points): from 49 s to 1.7 min (spin-polarised) on 16 vCPUs, summing to 4.3 min.", "PBEsol+U single point, 3 runs (3 atoms, 36 k-points, spin-polarised): 3 to 4 s each on 4 vCPUs (AMD EPYC), summing to 10 s.", "PBEsol+U search for the lowest filling of the orbitals (3 atoms, 36 k-points, spin-polarised, light settings): 10 s on 4 vCPUs (AMD EPYC).", "PBEsol+U single point, 3 runs (3 atoms, 36 k-points, spin-polarised): 4 to 5 s each on 4 vCPUs (AMD EPYC), summing to 13 s.", "B3LYP relaxation, 2 runs (3 atoms): 55 s (243 k-points, 2 steps) and 8.3 min (320 k-points, 22 steps) on 16 vCPUs (AMD EPYC).", "Together these used 3.8 vCPU-hours."]}}